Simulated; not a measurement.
{"formula": "NiPd4", "space_group": "R-3m", "property": "electric field gradients and quadrupole couplings", "method": {"name": "r²SCAN", "program": "our DFT code", "known_error": "In our tests on 74 crystals, none a known magnet or with a U, 83 quadrupole couplings lay typically 10% from the measured ones, but small ones can be far off, and in four salts with nearly degenerate d orbitals Fe's Mössbauer splittings were mostly 1.6 to 3 times too large."}, "notes": ["The gradients are for atoms at rest. Vzz is the tensor's principal value of largest size. A coupling is the size of eQVzz/h, for the isotope's tabulated quadrupole moment Q (Stone, IAEA, INDC(NDS)-0833, 2021). A site's number counts its element's sites in the structure's order.", "The gradient at Ni is less sure than the known error says. In our repeats of gradients over 0.3 × 10²¹ V/m² that passed our other checks, our DFT code's and VASP's sizes differed by over a quarter at 17 of 48 sites of Ni and 12 of 44 of Ir, against 4% of all others.", "The gradients are those of the magnetic state, whose order, uneven filling of the orbitals or slight distortion can give a site a gradient or an asymmetry that the structure's symmetry forbids. Where it makes a site's atoms differ, the largest is given. An NQR line leaves out the hyperfine field of that order, which would split it.", "The remaining notes are on the crystal's structure and ground state.", "r²SCAN can give a metal moments that are too large, or that the real one lacks, and can choose the wrong order."], "caution": "Some of these results are doubtful; see the notes after them.", "values": {"sites": {"Ni": {"Vzz_1e21_V_per_m2": -1.02, "asymmetry": 0.0, "Vzz_axis": "along c", "isotope": "61Ni", "quadrupole_coupling_size_MHz": 3.98, "highest_NQR_line_MHz": 1.99}, "Pd1": {"Vzz_1e21_V_per_m2": -2.47, "asymmetry": 0.0, "isotope": "105Pd", "quadrupole_coupling_size_MHz": 39.4, "highest_NQR_line_MHz": 11.8}, "Pd2": {"Vzz_1e21_V_per_m2": 4.03, "asymmetry": 0.0, "isotope": "105Pd", "quadrupole_coupling_size_MHz": 64.3, "highest_NQR_line_MHz": 19.3}}}, "structure": {"cell": {"a": 2.738, "c": 32.962}, "sites": [["Ni", "3a", 0, 0, 0], ["Pd", "6c", 0, 0, 0.2015], ["Pd", "6c", 0, 0, 0.395]], "relaxed_in": "r²SCAN", "starting_structure": "a calculated one from the Alexandria database"}, "ground_state": {"method": "r²SCAN", "program": "our DFT code", "energy_above_hull_meV_per_atom": 7, "magnetic_order": "ferromagnetic", "kind_of_order_is_decided_in_this_method": false}, "notes_on_the_results": {"notes": ["By Löwdin's projections, Ni's d orbitals hold 8.65 electrons, and dxy + dx²−y² − (dxz + dyz)/2 − dz² is +0.07, with z along the axis of Vzz. These counts move charge from anions to cations, so they compare only between sites with like neighbours, and to about 0.03 electron. A positive imbalance makes Vzz more positive, but uneven p orbitals, which aren't counted, often outweigh it.", "The gradient at Pd1 and Pd2 is what is left of large parts that cancel. In our repeats of gradients over 0.3 × 10²¹ V/m² that passed our other checks, our DFT code's and VASP's sizes differed by over a quarter at 3 of 36 sites of Pd and 12 of 55 of Pt.", "At Pd1 and Pd2, a coarser mesh of k-points may change the gradient by up to a quarter, or by 0.04 × 10²¹ V/m² where it is small.", "The remaining notes are on the crystal's structure and ground state.", "Another structure of this formula, one from Alexandria in space group I4/mmm, lies 5 meV per atom below the crystal.", "The magnetic order is undecided, since the lowest states are too close to rank with confidence."]}, "run_times": {"this_property": ["Our DFT code, r²SCAN single point with electric field gradients, 2 runs (5 atoms, spin-polarised): 42 s (5,400 k-points) and 67 s (2,738 k-points) on 16 vCPUs (AMD EPYC).", "Our DFT code, r²SCAN single point (5 atoms, 1,600 k-points, spin-polarised): 71 s on 4 vCPUs (AMD EPYC).", "Together these used 34 vCPU-minutes."]}}